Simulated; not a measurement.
{"property": "capture of carriers at a defect's level", "host": "wurtzite GaN", "formula": "GaN", "space_group": "P6_3mc", "defect": "Be on a site of Ga next to Be on a site of Ga", "symbol": "Be_Ga–Be_Ga", "level": "(0/-1)", "series": ["Capture at the levels of Be_Ga–Be_Ga in wurtzite GaN", "Capture at the (0/-1) level of Be_Ga in wurtzite GaN, alone and with a neighbouring defect"], "method": "Every value is calculated by DFT, and not measured, in our plane-wave PAW DFT code. Each is under its method's name: the screened hybrid HSE06; DD-r²SCAN, which is r²SCAN with a share of 1/ε∞ = 0.184 of unscreened exact exchange; the middle-range hybrid HISS; or plain r²SCAN, whose gap is too narrow. The cell has 156 sites, on r²SCAN's lattice, with one mean-value k-point and smooth cutoffs centred on 480 eV (HSE06 and HISS) and 510 eV (DD-r²SCAN and r²SCAN). Each charge's start came from a search of many sites, shapes and spins in r²SCAN and HSE06, on an earlier build. HSE06 relaxed those starts. To find two states that a downhill path joins, one charge's structure is then given the other charge and relaxed. Each method relaxed both states at those spins, and followed each along the line through the minima, with closed shells kept unpolarised. Lower electronic states were searched for at both minima's structures, and not at the other points. The points take a looser SCF tolerance than the default, which moved a test's energy by under 0.2 meV. Where the carrier leaves its orbital on the defect, the difference of the two curves is extended as a straight line. Levels have Kumagai and Oba's correction (Phys. Rev. B 89, 195205), and count from that method's own band edges. The ions beyond the cell are added, as a second vibration that a point charge displaces, to the relaxation energies, Huang–Rhys factors, light, barriers and cross-sections. Cross-sections follow Alkauskas, Yan and Van de Walle (Phys. Rev. B 90, 075202), on each method's anharmonic curves. All take HSE06's electron–phonon coupling with the bands within 26 meV of the edge, uncorrected for the cell's charge, and a point charge's Sommerfeld factor at HSE06's harmonic mean mass. That analysis is by our own code. There is no spin–orbit coupling, dispersion term, vibrational entropy or narrowing of the gap by vibrations.", "lab_check": {"result": "This kind missed most of the marks that were set before it was compared with measurements. Only its levels passed. The figures are HSE06's, mostly for Si, Ge and GaN, and no gate oxide or silicon nitride was checked.", "levels": "Passed in HSE06 and DD-r²SCAN, and missed in the other two. 55 of 57 were found, and missed by 0.13 eV on average (10% of the gap), and by up to 0.67. DD-r²SCAN's missed by 0.13, HISS's by 0.18 and r²SCAN's by 0.28. Differences within a host missed by 0.14 eV, which is 90% of their mean size, though those over 0.2 eV had the right sign in 93% of pairs. The only three in oxides (Ga₂O₃ and ZnO) were all about 0.4 eV too shallow (34 to 71% of their depth). HSE06's gaps of GaN and AlN are 8% too narrow, and the other hybrids' 5 to 16% too wide. Oxides' gaps may be further off.", "relaxation_energies": "Missed. 20 were too large by 0.17 eV on average (53% of the measured mean), as an offset and not a factor, and the other hybrids' were larger still. In GaN about 0.07 eV of that comes from how the measured ones are defined. Changes within a host were good to 28%, and those over 0.1 eV had the right sign in 96% of pairs. Ten phonon energies were 37% too low, largely as they leave out the ions beyond the cell.", "light": "Missed. All 16 energies were too low, by 0.45 eV on average (17%; DD-r²SCAN's missed by 12% and HISS's by 11%) and by up to 1.3 in ZnO, though changes over 0.2 eV within a host all had the right sign. Ten widths in GaN were within 11% on average, but their order was unreliable.", "cross_sections": "Missed badly. 30 of 44 got a value. The 16 that release under three times their relaxation energy were off by a median factor of 10, and by up to 10⁵. The other 14 were off by a median factor of about 6,000, and by up to 10¹⁰ or more, nearly all too low, as were all 7 at attractive centres.", "barriers": "Missed. The cross-sections' own had a value for only 11, which missed by 0.02 eV on average, or as much as their size. Of the 16 classical barriers on the curves, 8 were under 0.1 eV, and the rest were 0.12 to 2.3 eV. So a high barrier or a small cross-section here doesn't show that the real capture is slow."}, "known_error": "A random sample, of 69 levels of 25 defects, was repeated in HSE06 in a cell about twice as large, at one k-point. In gaps over 2 eV the levels moved by 0.3% of the gap on average, the relaxation energies by 1.5% of their mean and the barriers by 5% of theirs. In narrower gaps those were 1.3%, 7% and 27%, the last mostly in a few cases. Cross-sections typically moved under twofold, but at worst by over 10⁵ (in Ge). By the later, fuller set of those repeats, about one in nine distances between the minima, and one in seven Huang–Rhys factors, moved by 10% or more. Searching 26 crossings in all coordinates changed their barriers by about 20% of their mean, and lowered 5 by over 0.1 eV. In a small cell, VASP's HSE06 repeated 172 sums of the two relaxation energies to 0.3% of their mean in the wider gaps, and to 0.5% in the narrower. In one more it ended in another electronic state, and was 55% higher. A barrier that rests on an extended curve is rough. Searching 61 defects again, with three times the random moves, found a lower state at 7 of their 183 stable charges (4%).", "definitions": "Q is the mass-weighted distance along the straight line from the higher charge's minimum (x = 0) to the lower's (x = 1). A charge's relaxation energy is its energy at the other's structure above its own minimum. Its phonon energy is from the cell's curvature along Q about that minimum, and its Huang–Rhys factor counts the phonons in its relaxation. A barrier on the curves is the least classical energy at which the two states meet, with the carrier at its band's edge. Tunnelling or a crossing off the line can make a real activation energy far lower, and a repulsive centre's field adds to it. Marcus's is (released − λ)²/4λ, for the mean relaxation energy λ, where the two are within twofold. A capture is inverted if it releases more than the final charge's relaxation energy. Light's energies are vertical ones, between the level and that band's edge. They're given where they lie in the gap and both charges keep the carrier on the defect, and don't show that it glows. A width is at half height, for a Gaussian. It takes one vibration along the line for all those in the cell, and so is narrower than they would give wherever soft and stiff ones both take part. A cross-section is for direct capture by many phonons alone, into one final structure, and is the coefficient over √(3kT/m), with the density-of-states mass. It leaves out capture through excited or hydrogen-like states, other vibrations, Auger capture and light, so a real one can be far larger. The carrier is taken to be in its band, though many oxides trap holes by themselves. A host's atom between the sites, with an empty site beside it, has sometimes just swung aside by about 1 Å, with its bonds whole. A small v is a vacancy.", "notes_with_values_in_HSE06_unless_they_name_another_method": ["Some of these results are doubtful; see the notes after them."], "band_gap_eV": {"HSE06": 3.21, "DD-r²SCAN": 3.69, "HISS": 4.06, "r²SCAN": 2.36}, "level_above_valence_band_eV": {"HSE06": 0.59, "DD-r²SCAN": 0.55, "HISS": 0.82, "r²SCAN": -0.17}, "distance_between_the_minima_u½Å": {"HSE06": 4.93, "DD-r²SCAN": 4.95, "HISS": 5.17, "r²SCAN": 4.75}, "longest_move_of_an_atom_Å": {"HSE06": 0.7, "DD-r²SCAN": 0.7, "HISS": 0.74, "r²SCAN": 0.66}, "part_of_each_relaxation_energy_from_ions_beyond_the_cell_eV": 0.14, "states": [{"charge": 0, "net_spin_μB": 0, "structure_in_HSE06": "One Be lies on a 4-fold site of Ga, with 4 N at 1.68 to 1.76 Å. One Be lies 0.48 Å from a 4-fold site of Ga, with 3 N at 1.70 to 1.71 Å. Those two atoms are 3.56 Å apart. Of the host's other atoms, these have drawn together: N–N from 3.18 to 1.59 Å. Of the host's other atoms, these have drawn apart: N–Ga from 1.95 to 2.93 Å.", "relaxation_energy_eV": {"HSE06": 1.03, "DD-r²SCAN": 0.94, "HISS": 1.54, "r²SCAN": 0.18}, "phonon_energy_meV": {"HSE06": 58, "DD-r²SCAN": 54, "HISS": 62, "r²SCAN": 48}, "Huang_Rhys_factor": {"HSE06": 17.0, "DD-r²SCAN": 16.0, "HISS": 24.0, "r²SCAN": 2.2}}, {"charge": -1, "net_spin_μB": 1, "structure_in_HSE06": "One Be lies on a 4-fold site of Ga, with 4 N at 1.78 to 1.82 Å. One Be lies 0.42 Å from a 4-fold site of Ga, with 3 N at 1.71 to 1.72 Å. Those two atoms are 3.58 Å apart.", "relaxation_is_a_rough_one_from_an_extended_curve_in": "HSE06, DD-r²SCAN and r²SCAN", "relaxation_energy_eV": {"HSE06": 3.78, "DD-r²SCAN": 3.76, "HISS": 3.66, "r²SCAN": 3.42}, "phonon_energy_meV": {"HSE06": 56, "DD-r²SCAN": 57, "HISS": 59, "r²SCAN": 54}, "Huang_Rhys_factor": {"HSE06": 66.0, "DD-r²SCAN": 65.0, "HISS": 61.0, "r²SCAN": 62.0}}], "electron_capture": {"reaction": "Be_Ga–Be_Ga(0) + e⁻ → Be_Ga–Be_Ga(-1)", "centre": "neutral", "energy_released_eV": {"HSE06": 2.62, "DD-r²SCAN": 3.14, "HISS": 3.23, "r²SCAN": 2.53}, "barrier_rests_on_an_extended_curve_in": "HSE06, DD-r²SCAN and HISS", "barrier_on_the_curves_eV": {"DD-r²SCAN": 0.07}, "no_cross_section": "No usable electron–phonon coupling was obtained."}, "hole_capture": {"reaction": "Be_Ga–Be_Ga(-1) + h⁺ → Be_Ga–Be_Ga(0)", "centre": "attractive", "energy_released_eV": {"HSE06": 0.59, "DD-r²SCAN": 0.55, "HISS": 0.82, "r²SCAN": -0.17}, "barrier_rests_on_an_extended_curve_in": "r²SCAN", "barrier_on_the_curves_eV": {"r²SCAN": "0.2 to 0.4, by where the extension begins"}, "no_cross_section": "No usable electron–phonon coupling was obtained."}, "agreement_between_methods": {"the_level_lies": {"in the gap's lower half": "HSE06, DD-r²SCAN and HISS", "outside the gap": "r²SCAN"}, "the_lower_barrier_on_the_curves_is": {"the electron's": "HSE06, DD-r²SCAN and HISS"}, "the_electron's_capture_is": {"not inverted": "HSE06, DD-r²SCAN, HISS and r²SCAN"}, "the_hole's_capture_is": {"not inverted": "HSE06, DD-r²SCAN, HISS and r²SCAN"}, "range_of_λ_among_the_hybrids_as_percent_of_its_mean": 10}, "atoms_in_HSE06": {"orbital_that_takes_the_carrier": "By Löwdin's projections at x = 0.5 and one k-point, which can make like atoms differ, it has 45% on N1 (mostly p), 25% on N7 (mostly p) and 6% on Ga1 (mostly p), and 3% on the half of the atoms that is furthest from the defect.", "bonds_and_near_distances_that_change_most_Å_from_0_to_-1": ["N7–N1 1.588 → 2.763", "N7–Ga1 2.929 → 1.938", "N1–Be1 1.684 → 1.780", "Ga1–N10 1.887 → 1.967", "Ga1–N9 1.880 → 1.959", "N8–Ga1 1.870 → 1.947"], "columns": "atom | place at x = 0, in Å from the defect's middle | move to x = 1, in Å | moments at x = 0 and 1, in μB | Bader charges likewise", "nearest_atoms": ["Be1 | -1.78 -0.03 -0.03 | -0.06 -0.14 -0.09 | 0.00 0.02 | 1.71 1.72", "Be2 | 1.78 0.03 0.03 | -0.04 -0.03 -0.02 | 0.00 0.02 | 1.71 1.71", "N1 | -1.06 -1.28 -0.89 | 0.53 0.12 0.08 | 0.00 0.72 | -1.25 -1.36", "N2 | 1.43 1.52 -0.71 | 0.00 -0.01 -0.01 | 0.00 0.01 | -1.86 -1.85", "N3 | 1.44 -0.18 1.68 | 0.00 0.00 0.00 | 0.00 0.01 | -1.86 -1.85", "N4 | 2.89 -1.03 -0.71 | 0.00 -0.01 -0.01 | 0.00 0.01 | -1.86 -1.85", "N5 | -1.77 1.55 -0.73 | -0.01 -0.03 -0.01 | 0.00 0.00 | -1.83 -1.80", "N6 | -1.78 -0.15 1.71 | -0.01 -0.04 -0.02 | 0.00 0.00 | -1.82 -1.80", "N7 | -2.65 -1.29 -0.90 | -0.65 0.22 0.15 | 0.00 0.05 | -1.27 -1.77", "Ga1 | -5.16 -0.05 -0.04 | 0.24 -0.15 -0.10 | 0.00 0.01 | 1.61 1.68", "N8 | -4.95 1.65 -0.79 | -0.02 -0.01 0.00 | 0.00 0.00 | -1.67 -1.69", "N9 | -4.96 -0.20 1.82 | -0.01 0.00 -0.01 | 0.00 0.00 | -1.67 -1.69", "N10 | -6.53 -1.12 -0.78 | -0.01 0.01 0.01 | 0.00 0.00 | -1.67 -1.69"]}, "curves_in_HSE06": {"columns": "x | Q in u½Å | the cell's energy in eV above its own minimum, of Be_Ga–Be_Ga(0) | of Be_Ga–Be_Ga(-1). Brackets mark a point that the curve leaves out, as one charge's electrons are changing their state there or before it, and a dash one that wasn't obtained.", "points": ["-0.36 | -1.78 | 2.687 | –", "-0.29 | -1.45 | 1.461 | (4.761)", "-0.21 | -1.05 | 0.617 | (3.898)", "-0.18 | -0.87 | 0.380 | (3.647)", "0.00 | 0.00 | 0.000 | (3.097)", "0.17 | 0.82 | 0.153 | (2.689)", "0.33 | 1.64 | 0.432 | 2.004", "0.50 | 2.46 | 0.690 | 1.279", "0.67 | 3.29 | 0.842 | 0.657", "0.83 | 4.11 | 0.864 | 0.194", "1.00 | 4.93 | 0.891 | 0.000", "1.15 | 5.66 | (1.177) | 0.226", "1.23 | 6.08 | (1.593) | 0.639", "1.33 | 6.55 | (2.394) | 1.453", "1.41 | 6.97 | (3.585) | 2.667"]}, "host_crystal": {"primitive_cell_Å": ["3.1839 0.0000 0.0000", "-1.5920 2.7574 0.0000", "0.0000 0.0000 5.1846"], "supercell_matrix": [[3, -1, 1], [-2, -3, 2], [1, -2, -2]], "nearest_image_Å": 12.6, "means_over_directions_in_r²SCAN": {"optical_permittivity": 5.43, "static_permittivity": 9.95, "mean_longitudinal_optical_phonon_meV": 91}, "masses_of_one_band_and_valley_in_HSE06": {"electron": {"density_of_states": 0.2, "harmonic_mean": 0.2}, "hole": {"density_of_states": 1.4, "harmonic_mean": 0.51}}}, "notes_on_the_results": {"notes_with_values_in_HSE06_unless_they_name_another_method": ["Be_Ga–Be_Ga(0) is never the lowest charge (a negative U), by at least 0.06 eV: +1 and -1 are equal at 0.62 eV from the valence band's edge.", "At the other charge's structure Be_Ga–Be_Ga(0) has a lower electronic state than the one whose values are given: by 0.44 eV in HSE06 (net spin 0 μB), 0.57 eV in DD-r²SCAN (net spin 0 μB), 0.69 eV in HISS (net spin 0 μB) and 0.28 eV in r²SCAN (net spin 0 μB).", "This Be_Ga–Be_Ga(-1) lies 0.03 eV above the lowest that was found at that charge. The level between the two charges' lowest states is at 0.56 eV from the valence band's edge.", "In HSE06 and HISS the carrier changes its orbital on the defect between the minima. The curves keep to one orbital, so barriers beyond that change are less sure.", "In HSE06, DD-r²SCAN and HISS an atom moves by over 0.6 Å, so one straight vibration describes the change only roughly.", "In HISS the relaxation energy of Be_Ga–Be_Ga(-1) is from a calculated point that the curves leave out, where the carrier has partly spread. The extended curve passes above it, at 4.34 eV, since the spreading lowers that point and the extension can overshoot, so the electron's barrier is rough.", "In r²SCAN the level lies outside the gap, so one of the two charges would give up its carrier to a band.", "In r²SCAN the relaxation energy of Be_Ga–Be_Ga(0) is from a calculated point that the curves leave out, where the carrier has partly spread. The extended curve passes above it, at 0.25 eV, since the spreading lowers that point and the extension can overshoot.", "In r²SCAN a curve has a hump between the minima, so the straight line is a poor path, and its barriers, phonon energies and cross-sections may be far off."]}, "run_times": ["HSE06 relaxation and search for lower electronic states in our DFT code, 3 runs (156 atoms): 21 to 30 s each on one H100.", "HSE06 in our DFT code: both charges' relaxations, the points of both curves, and the searches for lower electronic states (156 atoms): 182 s on one H100.", "HSE06 relaxation of the perfect supercell, and band edges in the primitive cell, in our DFT code (156 atoms): 19 s on one H200.", "HSE06 electron–phonon couplings with the band edges in our DFT code (156 atoms): 53 s on one H100.", "DD-r²SCAN in our DFT code: both charges' relaxations, the points of both curves, and the searches for lower electronic states (156 atoms): 242 s on one H100.", "DD-r²SCAN relaxation of the perfect supercell, and band edges in the primitive cell, in our DFT code (156 atoms): 17 s on one H200.", "HISS in our DFT code: both charges' relaxations, the points of both curves, and the searches for lower electronic states (156 atoms): 257 s on one H100.", "HISS relaxation of the perfect supercell, and band edges in the primitive cell, in our DFT code (156 atoms): 28 s on one H200.", "r²SCAN in our DFT code: both charges' relaxations, the points of both curves, and the searches for lower electronic states (156 atoms): 919 s on 32 vCPUs (Intel Xeon 6975P-C).", "r²SCAN relaxation of the perfect supercell, and band edges in the primitive cell, in our DFT code (156 atoms): 12 s on one H200."]}